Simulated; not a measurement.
{"formula": "Ti5InGa3", "space_group": "P6_3/mcm", "property": "magnetic moments under pressure", "method": {"name": "r²SCAN, from cells of slightly less and more volume with the shape and atoms relaxed, at 0 K", "program": "dft", "known_error": "In our tests of r²SCAN on three strongly magnetic metals, the net moment's fall with pressure was within 12% of the measured one in two of them, but three times too small in YFe₂, and in 29 crystals whose d ln m/d ln V was 1 or more, another meta-GGA found no magnetic order in half, and typically differed by a factor of two in the rest."}, "caution": "The crystal's structure or ground state is in some doubt; see the notes after the results.", "values": {"log_moment_slope_with_log_volume": 4.86, "hydrostatic_bulk_modulus_GPa": 118}, "structure": {"cell": {"a": 7.923, "c": 5.49}, "sites": [["Ti", "4d", "1/3", "2/3", 0], ["Ti", "6g", 0.3166, 0, 0.25], ["In", "2b", 0, 0, 0], ["Ga", "6g", 0.6383, 0, 0.25]], "relaxed_in": "r²SCAN", "starting_structure": "a calculated one from the Alexandria database"}, "ground_state": {"method": "r²SCAN", "program": "dft", "energy_above_hull_meV_per_atom": 86, "magnetic_order": "antiferromagnetic", "kind_of_order_is_decided_in_this_method": false}, "notes_on_the_results": {"notes": ["With 2% less and more volume (steps of 0.02 in ln V), and the shape and atoms relaxed, in the same magnetic order, the pressure changes by +2.47 and −2.26 GPa, which is a bulk modulus of 118 GPa. Each 1% of volume changes a by 0.32% and c by 0.35%.", "The integral of the spin density's size, which is 0.13 μB per atom, changes by −9.15% when squeezed and by +10.28% when stretched, so d ln m/d ln V is 4.86.", "The remaining notes are on the crystal's structure and ground state.", "The magnetic order is undecided, since the lowest states are too close to rank with confidence. DFT often gives a metal weak moments that the real one lacks, so this one's may not be real."]}, "run_times": {"this_property": ["r²SCAN relaxation in a fixed cell, 8 runs (36 atoms, 150 k-points, spin-polarised): from 3.6 min (2 steps) to 9.4 min (3 steps) on 16 vCPUs (Intel Xeon), summing to 43 min."]}}